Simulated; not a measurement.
{"material": "amorphous SiO₂/largely crystalline HfO₂ with an oxide layer of 75% Ho and 25% Ti", "family": "dipole layers between amorphous silica and largely crystalline hafnia", "design": {"dopant": "Ti", "codopant": "Ho", "share": 75}, "added_cations_1e14_per_cm2": {"Ho": 5.44, "Ti": 1.81}, "method": "Learned potentials made this structure. NEP89 quenched the two films, and PET-MAD relaxed them, and then, with every mass set to 25 u, melted the middle of the stack at 5000 K, held it at 3200 K for 4.5 ps, cooled it to 1400 K in 9 ps and then to 100 K, and relaxed it. r²SCAN in our DFT code at 500 eV (PAW, Γ point, dipole correction) then relaxed it for up to 12 steps, towards 0.12 eV/Å. Atoms tagged 0 stayed where the potentials put them, and those tagged 2 moved as one body. The undoped stacks' and crystalline oxides' values were calculated beforehand in our DFT code, with the same PAW files. A threshold shift is the vacuum step of a blank, which is the same stack with a layer of HfO₂, less this stack's. The learned potential is poor for open 4f shells, so it melted Y in place of Ho, and only the DFT relaxation tells the two apart. There Ho is trivalent, with its 4f electrons held in the core, so their levels are left out of the gap.", "check_against_measurements": "This method missed its check: for six elements, differences between mean shifts were 0.32 V off, where 0.25 was allowed and predicting no change gives 0.44. That supports a large change's direction, and not its size. The other quantities are unchecked. No measured shift was compared for Ho. Measured with Ti alone, in other stacks: about +0.25 V for 1 nm of its oxide (Maeng et al., Applied Physics Letters 96, 082905, 2010).", "limits": "There is no silicon channel, gate metal or fixed charge, and the layer was put at the interface by hand. The potentials have no explicit long-range electrostatics. PET-MAD's energies favour large dipoles more than r²SCAN's do, so it probably exaggerates differences between layers. The slab's free faces can set its gap. The melt's height is fixed by an assumed volume for each oxide, which the added thickness mostly repeats.", "note": "This is one small glass. Its step scatters from glass to glass by 0.6 to 1.2 V, depending on the layer, so only the mean of many is a prediction. A state's shares are as our DFT code divides it among the atoms, and another division would give other shares.", "caution": "Some of these results are doubtful; see the notes after them.", "zero_of_the_shifts": "The blank only adds HfO₂ to HfO₂, which should shift nothing, yet its vacuum step lies 0.26 ± 0.05 V from that of the stack with no layer, for an unknown cause. So the zero of these shifts is unsure by about that much, and those from the blank were mostly more negative than the measured ones. This layer's mean shift is negative from the blank and positive from the stack with no layer, so the calculation doesn't show which way it moves a threshold.", "threshold_shift_of_all_cells_V": {"mean": -0.199, "standard_error": 0.074, "cells": 127, "mean_from_the_stack_with_no_layer": 0.061}, "r2SCAN": {"vacuum_step_hafnia_less_silica_eV": -1.506, "slab_gap_eV": 3.658, "highest_filled_state_shares": {"O": 0.95, "Si": 0.01, "Hf": 0.0, "Ho": 0.03, "Ti": 0.01}, "lowest_empty_state_shares": {"O": 0.19, "Si": 0.01, "Hf": 0.03, "Ho": 0.02, "Ti": 0.75}, "threshold_shift_V": -0.174, "largest_force_left_eV_per_angstrom": 0.113, "dopants": {"Ho": {"effective_coordination_number": 5.4, "oxygen_bond_angstrom": 2.266, "share_of_its_oxygens_on_Si": 0.74, "share_of_its_oxygens_on_Hf": 0.22}, "Ti": {"effective_coordination_number": 3.99, "oxygen_bond_angstrom": 1.847, "share_of_its_oxygens_on_Si": 0.44, "share_of_its_oxygens_on_Hf": 0.33}}, "Si_O_Si_bridges": 39, "oxygens_on_one_Si": 18, "O_O_bonds": 0}, "structure_from_the_learned_potentials": {"cell_angstrom": [10.5, 10.5, 29.0], "elements": "O O Si O O Si O Si Si O O O Si O O O O O O O O O O Si O O O O O Si Si O Si Si O O O O Si O O O O Si Si O Si Si Si O O Si Si O Si O O O Si O O O Si O Si O O Si O O O Si O O Hf O O O Hf O Hf O O O O O O Hf O O Hf O O O O O Hf O Hf O Hf O Hf O Hf Hf O Hf Hf Hf O Hf O O Hf O O Hf O Hf O Hf O O O O O O O O Hf Hf O Hf O O O O Hf O Hf O O O Ho O O O O O Ti O O O Ho Ti Ho O O Ho O Ho O O Ho", "tags": "101110010000011110111100011001100101111000100010100000101101001000011010121221211211122112111121122211222212222121212122112212211112111222211212111111111111111111111", "positions_angstrom": [[6.731, 7.011, 11.094], [4.267, 9.809, 8.738], [3.619, 2.013, 11.027], [1.194, 4.574, 15.995], [3.036, 1.709, 12.51], [1.011, 0.326, 6.691], [6.202, 9.382, 6.818], [6.212, 1.864, 12.17], [4.406, 6.244, 7.16], [1.91, 1.123, 5.59], [3.037, 5.492, 7.551], [6.726, 3.792, 5.13], [10.164, 8.204, 6.578], [0.906, 6.222, 10.091], [10.089, 3.668, 13.901], [3.011, 6.166, 11.226], [9.021, 4.293, 10.815], [7.624, 4.59, 7.548], [2.27, 8.817, 10.247], [8.719, 9.615, 13.768], [3.6, 3.679, 10.973], [2.746, 1.038, 10.046], [8.337, 10.475, 7.809], [10.288, 6.881, 9.12], [7.386, 8.302, 8.857], [1.864, 4.03, 9.266], [7.771, 9.379, 11.308], [5.408, 3.419, 7.412], [9.9, 5.67, 8.114], [2.373, 7.75, 11.586], [7.389, 9.654, 12.908], [10.489, 1.35, 7.397], [3.357, 1.663, 6.116], [1.996, 4.943, 10.61], [8.288, 2.269, 6.477], [1.171, 4.236, 11.813], [2.046, 8.351, 15.502], [5.153, 1.488, 10.971], [7.753, 8.046, 10.386], [9.252, 4.658, 5.626], [2.946, 2.609, 7.398], [0.332, 9.541, 5.965], [1.138, 10.498, 13.529], [2.288, 4.052, 7.726], [7.985, 3.82, 6.158], [8.599, 2.178, 9.112], [8.062, 3.156, 10.31], [4.647, 9.438, 7.197], [2.754, 10.071, 9.3], [0.233, 6.815, 5.943], [1.908, 10.267, 7.915], [6.268, 4.406, 8.401], [8.918, 1.454, 7.715], [4.84, 5.424, 5.794], [3.264, 9.017, 16.341], [10.433, 8.205, 8.193], [3.405, 8.486, 12.569], [6.604, 3.805, 9.836], [7.622, 9.087, 7.472], [9.203, 7.264, 10.322], [4.16, 0.255, 6.344], [5.475, 5.844, 8.368], [10.315, 4.66, 15.124], [4.175, 7.852, 6.95], [10.364, 5.351, 6.582], [8.543, 8.26, 6.419], [1.026, 4.237, 6.725], [6.59, 6.907, 12.715], [3.031, 2.262, 18.089], [4.233, 2.712, 5.2], [7.67, 2.176, 11.56], [5.255, 3.833, 5.815], [2.992, 6.052, 18.099], [6.675, 0.754, 23.809], [6.981, 2.547, 19.737], [6.678, 4.253, 23.819], [1.423, 0.752, 23.81], [8.093, 0.781, 20.098], [2.719, 9.494, 23.441], [0.34, 7.785, 20.159], [6.989, 6.039, 19.712], [9.445, 2.501, 22.05], [5.543, 2.45, 18.271], [0.542, 2.658, 17.966], [0.948, 7.544, 12.4], [9.116, 7.753, 23.862], [6.723, 6.0, 21.858], [4.336, 4.22, 18.456], [5.614, 4.225, 20.19], [6.72, 9.503, 21.852], [1.644, 6.003, 19.701], [0.318, 0.862, 20.172], [0.234, 6.059, 18.273], [5.614, 7.695, 20.206], [6.724, 2.51, 21.856], [8.122, 4.329, 19.831], [9.509, 4.335, 18.333], [1.471, 5.998, 21.858], [2.722, 2.497, 23.444], [6.675, 7.754, 23.811], [6.974, 9.504, 19.757], [8.454, 2.462, 18.208], [7.971, 9.5, 23.436], [4.191, 9.496, 22.05], [0.057, 0.751, 22.336], [7.972, 2.499, 23.44], [8.204, 6.146, 17.976], [7.972, 6.0, 23.443], [2.72, 5.995, 23.445], [0.057, 7.75, 22.337], [3.865, 7.747, 23.868], [4.378, 0.698, 18.555], [3.87, 4.246, 23.87], [1.908, 2.029, 15.167], [5.306, 7.748, 22.34], [2.86, 7.754, 19.961], [4.194, 5.998, 22.057], [9.472, 0.753, 18.631], [1.423, 7.747, 23.813], [0.06, 4.251, 22.34], [2.874, 0.644, 19.922], [1.682, 9.442, 19.734], [9.116, 0.748, 23.861], [9.443, 9.502, 22.044], [4.291, 7.724, 16.456], [3.864, 0.742, 23.863], [1.474, 2.507, 21.856], [2.999, 9.374, 17.959], [0.319, 4.191, 20.114], [0.32, 9.614, 18.269], [4.354, 7.633, 18.572], [5.311, 4.25, 22.344], [8.116, 7.785, 19.884], [1.685, 2.489, 19.728], [2.849, 4.201, 19.833], [4.196, 2.5, 22.056], [1.47, 9.498, 21.854], [9.119, 4.248, 23.864], [5.305, 0.748, 22.338], [5.542, 5.926, 18.255], [9.547, 7.883, 18.341], [1.427, 4.25, 23.818], [9.458, 8.004, 16.313], [9.444, 6.0, 22.054], [0.142, 8.693, 14.233], [5.53, 3.115, 12.959], [8.303, 9.674, 18.191], [6.397, 8.407, 13.354], [9.127, 4.531, 16.233], [6.408, 0.484, 13.048], [4.324, 4.545, 12.651], [5.497, 9.469, 18.351], [7.956, 6.322, 13.366], [5.349, 5.982, 13.112], [8.201, 6.515, 15.652], [2.109, 2.992, 16.554], [2.908, 6.02, 15.677], [3.892, 10.352, 15.755], [3.152, 4.721, 13.889], [3.286, 10.321, 13.624], [10.259, 6.176, 14.523], [9.954, 5.638, 12.18], [5.573, 0.77, 20.194], [3.685, 4.09, 16.506], [0.99, 2.194, 13.153]]}, "structure_after_r2SCAN": {"cell_angstrom": [10.5, 10.5, 29.0], "elements": "O O Si O O Si O Si Si O O O Si O O O O O O O O O O Si O O O O O Si Si O Si Si O O O O Si O O O O Si Si O Si Si Si O O Si Si O Si O O O Si O O O Si O Si O O Si O O O Si O O Hf O O O Hf O Hf O O O O O O Hf O O Hf O O O O O Hf O Hf O Hf O Hf O Hf Hf O Hf Hf Hf O Hf O O Hf O O Hf O Hf O Hf O O O O O O O O Hf Hf O Hf O O O O Hf O Hf O O O Ho O O O O O Ti O O O Ho Ti Ho O O Ho O Ho O O Ho", "tags": "101110010000011110111100011001100101111000100010100000101101001000011010121221211211122112111121122211222212222121212122112212211112111222211212111111111111111111111", "positions_angstrom": [[6.712, 6.95, 11.148], [4.267, 9.809, 8.738], [3.857, 1.912, 10.982], [1.698, 5.154, 15.646], [3.278, 1.704, 12.477], [1.011, 0.326, 6.691], [6.202, 9.382, 6.818], [6.431, 1.745, 12.173], [4.406, 6.244, 7.16], [1.91, 1.123, 5.59], [3.037, 5.492, 7.551], [6.726, 3.792, 5.13], [10.164, 8.204, 6.578], [0.927, 6.287, 10.055], [10.409, 3.993, 13.888], [3.105, 6.224, 11.047], [9.078, 4.336, 10.799], [7.624, 4.59, 7.548], [2.279, 8.836, 10.194], [8.808, 9.267, 13.808], [3.949, 3.543, 10.858], [2.872, 1.028, 10.038], [8.337, 10.475, 7.809], [10.288, 6.881, 9.12], [7.386, 8.302, 8.857], [1.963, 4.053, 9.292], [7.81, 9.293, 11.334], [5.408, 3.419, 7.412], [9.9, 5.67, 8.114], [2.497, 7.784, 11.49], [7.499, 9.525, 12.945], [10.489, 1.35, 7.397], [3.357, 1.663, 6.116], [1.987, 5.093, 10.529], [8.288, 2.269, 6.477], [1.288, 4.355, 11.758], [2.492, 8.555, 15.161], [5.362, 1.276, 11.012], [7.727, 7.98, 10.391], [9.252, 4.658, 5.626], [2.946, 2.609, 7.398], [0.332, 9.541, 5.965], [1.282, 10.753, 13.567], [2.288, 4.052, 7.726], [7.985, 3.82, 6.158], [8.599, 2.178, 9.112], [8.128, 3.186, 10.301], [4.647, 9.438, 7.197], [2.771, 10.086, 9.279], [0.233, 6.815, 5.943], [1.908, 10.267, 7.915], [6.268, 4.406, 8.401], [8.918, 1.454, 7.715], [4.84, 5.424, 5.794], [3.633, 9.215, 16.137], [10.433, 8.205, 8.193], [3.591, 8.465, 12.44], [6.654, 3.826, 9.843], [7.622, 9.087, 7.472], [9.186, 7.21, 10.316], [4.16, 0.255, 6.344], [5.475, 5.844, 8.368], [10.696, 5.079, 15.022], [4.175, 7.852, 6.95], [10.364, 5.351, 6.582], [8.543, 8.26, 6.419], [1.026, 4.237, 6.725], [6.581, 6.855, 12.787], [3.514, 2.791, 17.93], [4.233, 2.712, 5.2], [7.836, 2.157, 11.532], [5.255, 3.833, 5.815], [3.468, 6.369, 18.14], [7.095, 1.163, 23.664], [7.418, 2.951, 19.595], [7.098, 4.662, 23.674], [1.844, 1.16, 23.665], [8.47, 1.134, 19.969], [3.139, 9.903, 23.296], [0.756, 8.196, 20.031], [7.396, 6.438, 19.574], [9.865, 2.91, 21.905], [6.023, 2.85, 18.102], [1.078, 3.357, 17.802], [1.109, 7.603, 12.336], [9.536, 8.162, 23.717], [7.143, 6.409, 21.713], [4.743, 4.662, 18.33], [6.027, 4.63, 20.036], [7.14, 9.912, 21.707], [2.085, 6.397, 19.611], [0.725, 1.296, 20.003], [0.672, 6.46, 18.186], [6.012, 8.104, 20.048], [7.144, 2.919, 21.711], [8.53, 4.729, 19.724], [9.954, 4.764, 18.257], [1.892, 6.406, 21.713], [3.142, 2.906, 23.299], [7.096, 8.164, 23.666], [7.33, 9.868, 19.599], [8.957, 2.847, 18.121], [8.391, 9.909, 23.291], [4.612, 9.905, 21.905], [0.478, 1.16, 22.191], [8.392, 2.908, 23.295], [8.622, 6.551, 17.87], [8.392, 6.409, 23.298], [3.14, 6.404, 23.3], [0.477, 8.159, 22.192], [4.285, 8.156, 23.723], [4.83, 1.152, 18.364], [4.29, 4.655, 23.725], [2.203, 2.372, 15.271], [5.726, 8.157, 22.195], [3.286, 8.18, 19.865], [4.614, 6.407, 21.912], [9.826, 1.074, 18.521], [1.843, 8.156, 23.668], [0.48, 4.66, 22.195], [3.275, 1.037, 19.647], [2.101, 9.825, 19.569], [9.536, 1.157, 23.716], [9.863, 9.91, 21.9], [4.666, 7.932, 16.266], [4.284, 1.151, 23.718], [1.894, 2.916, 21.712], [3.314, 9.566, 17.726], [0.737, 4.601, 20.025], [0.694, 9.999, 18.141], [4.731, 7.989, 18.413], [5.731, 4.659, 22.199], [8.522, 8.182, 19.783], [2.12, 2.927, 19.572], [3.294, 4.565, 19.793], [4.616, 2.909, 21.912], [1.89, 9.907, 21.709], [9.539, 4.658, 23.719], [5.725, 1.157, 22.193], [6.0, 6.331, 18.091], [9.965, 8.24, 18.239], [1.847, 4.659, 23.673], [9.923, 8.298, 16.225], [9.864, 6.409, 21.909], [0.409, 8.835, 14.178], [5.776, 3.03, 12.936], [8.657, 10.018, 18.042], [6.4, 8.37, 13.382], [9.593, 4.957, 16.197], [6.706, 0.45, 13.127], [4.566, 4.351, 12.483], [5.843, 9.879, 18.179], [7.928, 6.234, 13.415], [5.262, 6.006, 13.244], [8.525, 6.89, 15.578], [2.531, 3.562, 16.435], [3.603, 6.268, 14.985], [4.218, 10.551, 15.5], [3.285, 4.395, 13.607], [3.383, 10.3, 13.513], [10.356, 6.516, 14.336], [10.003, 5.68, 12.171], [5.962, 1.183, 20.032], [4.166, 4.634, 16.294], [1.405, 2.507, 13.268]]}, "notes_on_the_results": {"known_limit": "Where our DFT code holds a lanthanide's 4f shell in the core, it uses pslibrary's PAW files with an added f projector. That projector was set by agreement with VASP, so a repeat in VASP isn't wholly independent. "}, "run_times": ["melt and quench of 2 cells with the learned potential PET-MAD, 64 runs (165 atoms): 2,099 to 6,058 s each on 4 vCPUs (AMD EPYC, Intel Xeon).", "r²SCAN relaxation in our DFT code, 128 runs (165 atoms): 140 to 911 s each on 16 vCPUs (AMD EPYC, Intel Xeon).", "HSE06 single point in our DFT code, 4 runs (165 atoms): 481 to 736 s each on 16 vCPUs (AMD EPYC)."]}